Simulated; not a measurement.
{"formula": "WPt12Al3", "space_group": "P4/mmm", "property": "magnetic moments under pressure", "method": {"name": "r²SCAN, from cells of slightly less and more volume with the shape and atoms relaxed, at 0 K", "program": "dft", "known_error": "In our tests of r²SCAN on three strongly magnetic metals, the net moment's fall with pressure was within 12% of the measured one in two of them, but three times too small in YFe₂, and in 29 crystals whose d ln m/d ln V was 1 or more, another meta-GGA found no magnetic order in half, and typically differed by a factor of two in the rest."}, "notes": ["The values leave out spin–orbit coupling."], "caution": "The crystal's structure or ground state is in some doubt; see the notes after the results.", "structure": {"cell": {"a": 3.906, "c": 15.633}, "sites": [["W", "1a", 0, 0, 0], ["Pt", "1c", 0.5, 0.5, 0], ["Pt", "1d", 0.5, 0.5, 0.5], ["Pt", "2h", 0.5, 0.5, 0.2495], ["Pt", "4i", 0, 0.5, 0.1234], ["Pt", "4i", 0, 0.5, 0.376], ["Al", "1b", 0, 0, 0.5], ["Al", "2g", 0, 0, 0.2603]], "relaxed_in": "r²SCAN", "starting_structure": "a calculated one from the Alexandria database"}, "values": {"log_moment_slope_with_log_volume": null, "hydrostatic_bulk_modulus_GPa": 251}, "ground_state": {"method": "r²SCAN", "program": "dft", "energy_above_hull_meV_per_atom": 19, "magnetic_order": "antiferromagnetic", "kind_of_order_is_decided_in_this_method": false}, "notes_on_the_results": {"notes": ["With 2% less and more volume (steps of 0.02 in ln V), and the shape and atoms relaxed, in the same magnetic order, the pressure changes by +5.29 and −4.75 GPa, which is a bulk modulus of 251 GPa. Each 1% of volume changes a by 0.33% and c by 0.35%.", "The moments are too weak for a slope, at 0.014 μB per atom. From the squeezed cell to the stretched one, the integral of the spin density's size is 0.000, 0.014 and 0.015 μB per atom.", "The remaining notes are on the crystal's structure and ground state.", "The magnetic order is undecided, since the lowest states are too close to rank with confidence. Only some starts reach its moments, and DFT often gives such a metal moments that the real one lacks, so this one's may not be real."]}, "run_times": {"this_property": ["r²SCAN relaxation in a fixed cell, 9 runs (32 atoms, 196 k-points, spin-polarised): from 2.6 min (2 steps) to 8.8 min (4 steps) on 16 vCPUs (Intel Xeon), summing to 50 min."]}}